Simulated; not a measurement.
{"formula": "YbRh2", "space_group": "Fd-3m", "property": "surface energy and work function", "of": {"face": "(1 0 0)", "termination": "half a plane of Yb, with 2 Rh at 0.93 Å beneath it as cut"}, "method": {"name": "r²SCAN on a slab", "program": "dft"}, "notes": ["The cut leaves half of one plane on each side, and a face that ends in a whole plane can have very different values.", "The cut breaks 35.9 Yb–Rh (3.09 Å), 14.4 Rh–Rh (2.64 Å) and 7.2 Yb–Yb (3.23 Å) bonds per nm², for the two new faces together.", "The slab is bare and stoichiometric. A learned potential (PET-OMat) chose its cut and starting positions, from which r²SCAN relaxed it.", "The values leave out spin–orbit coupling.", "The remaining notes are on the crystal's structure and ground state.", "r²SCAN binds trivalent Yb too weakly, by about 0.6 eV for each Yb atom beyond its usual error, and divalent YbCl₂ by 0.4, in our tests against measurement. It also puts Yb's filled 4f levels too high, which narrows the gap of a compound of divalent Yb or closes it.", "r²SCAN can give a metal moments that are too large, or that the real one lacks, and can choose the wrong order."], "caution": "Some of these results are doubtful; see the notes after them.", "structure": {"origin_choice": 2, "cell": {"a": 7.462}, "sites": [["Yb", "8a", 0.125, 0.125, 0.125], ["Rh", "16d", 0.5, 0.5, 0.5]], "relaxed_in": "r²SCAN", "starting_structure": "a measured one from the Crystallography Open Database", "slab": {"atoms": 48, "thickness_A": 14.9, "surface_cell": {"a": 7.46, "b": 7.46, "gamma": 90.0}}}, "values": {"surface_energy_J_per_m2": null, "work_function_eV": null}, "ground_state": {"method": "r²SCAN", "program": "dft", "energy_above_hull_meV_per_atom": 0, "magnetic_order": "antiferromagnetic"}, "notes_on_the_results": {"notes": ["Those differ slightly, which adds to the error of any difference between the runs, and can by itself fail a check.", "The slab, or the cell that it's set against, may not have kept the crystal's state of spins and orbitals. So its figures are unreliable, and none is given as a value."], "on_the_method": {"known_error": "None applies, since it gives no value."}}, "run_times": {"this_property": ["The learned potential PET-OMat, first guess at the structure, which DFT may not use (12 atoms): 10 s on 4 vCPUs (AMD EPYC).", "The learned potential PET-OMat, screening and relaxations of candidate slabs, 3 runs (at most 96 atoms): from 48 s (1 face) to 2.4 min (7 faces) on 16 vCPUs (AMD EPYC), summing to 4.3 min.", "r²SCAN relaxation in a fixed cell, 4 runs (spin-polarised, cell with vacuum): from 4.5 min (48 atoms, 28 k-points, 5 steps) to 17 min (60 atoms, 16 k-points, 6 steps) on 16 vCPUs (AMD EPYC), summing to 45 min.", "r²SCAN single point, 9 runs (spin-polarised): from 51 s (12 atoms, 1,089 k-points) to 46 min (60 atoms, 36 k-points, cell with vacuum) on 16 vCPUs (AMD EPYC), summing to 90 min.", "r²SCAN relaxation in a fixed cell, with its SCF unconverged, 4 runs (spin-polarised, cell with vacuum): from 14 min (24 atoms, 49 k-points) to 79 min (48 atoms, 25 k-points) on 16 vCPUs (AMD EPYC), summing to 3.8 h.", "r²SCAN relaxation in a fixed cell, unfinished, 2 runs (36 atoms, 28 k-points, spin-polarised, cell with vacuum): 5.0 h each on 32 vCPUs (AMD EPYC).", "r²SCAN relaxation in a fixed cell, 2 runs (spin-polarised, cell with vacuum): 61 min (24 atoms, 49 k-points, 4 steps) and 3.3 h (48 atoms, 25 k-points, 5 steps) on 32 vCPUs (AMD EPYC).", "r²SCAN single point, with its SCF unconverged (24 atoms, 121 k-points, spin-polarised, cell with vacuum): 55 min on 16 vCPUs (AMD EPYC).", "r²SCAN single point (24 atoms, 121 k-points, spin-polarised, cell with vacuum): 87 min on 32 vCPUs (Intel Xeon).", "r²SCAN single point (24 atoms, 576 k-points, spin-polarised): 6.9 min on 16 vCPUs (AMD EPYC).", "Together these used 618 vCPU-hours.", "These runs were for 8 cuts of its faces together."]}}